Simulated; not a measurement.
{"formula": "Fe3Sn", "space_group": "P6_3/mmc", "property": "plasma frequency and Fermi velocity", "method": {"name": "r²SCAN", "program": "The DFT code and BoltzTraP2 26.3.1", "known_error": "In our tests on 28 metals, its plasma frequencies missed the measured ones by 13% in the median and were mostly too high, most of all in the magnets Fe and FeSn, at 1.7 and 2.6 times the measured."}, "notes": ["BoltzTraP2 interpolated the bands from 152 irreducible k-points. The sums over the Fermi surface are at 300 K, without spin–orbit coupling. The plasma frequency is Drude's, unscreened. All electrons are taken to have one mean free path λ, which isn't calculated. Correlations that make electrons heavier are left out.", "These are the figures of the magnetic order that is given, and can change much with that order.", "The remaining notes are on the crystal's structure and ground state.", "r²SCAN puts the magnetic metals Cr, Fe and Co too low in energy beside many of their compounds, so one that has been made can seem unstable, most of all where that element is among its competing phases. r²SCAN puts grey tin, the reference for Sn, about 0.1 eV per atom too far below white tin, the metal (against the real difference in Mehl et al., arXiv:2010.07168). So a metal's formation energy can be about 0.1 eV too high for each Sn atom, as our fit to measured intermetallics also finds, with a wide scatter. That changes its energy above the hull only where elemental Sn is a competing phase.", "r²SCAN can give a metal moments that are too large, or that the real one lacks, and can choose the wrong order."], "values": {"plasma_frequency_eV": 5.13, "rms_fermi_velocity_1e5_m_per_s": 5.07, "resistivity_times_mean_free_path_1e-16_ohm_m2": 11.9, "lowest_plasma_frequency_eV": 4.96, "highest_plasma_frequency_eV": 5.46, "resistivity_times_mean_free_path_along_best_axis_1e-16_ohm_m2": 9.9, "resistivity_times_mean_free_path_along_worst_axis_1e-16_ohm_m2": 13.3, "spin_polarisation_of_current_percent": 73}, "structure": {"cell": {"a": 5.493, "c": 4.342}, "sites": [["Fe", "6h", 0.8495, 0.699, 0.25], ["Sn", "2c", "1/3", "2/3", 0.25]], "relaxed_in": "r²SCAN", "starting_structure": "a measured one from the Crystallography Open Database"}, "ground_state": {"method": "r²SCAN", "program": "dft", "energy_above_hull_meV_per_atom": 64, "magnetic_order": "ferromagnetic"}, "notes_on_the_results": {"notes": ["The plasma frequency is 4.96 eV in the ab plane and 5.46 along c, with a root mean square of 5.13.", "The resistivity times λ is 13.3 × 10⁻¹⁶ Ω m² in the ab plane and 9.90 along c, with a harmonic mean of 11.9.", "The mean plasma frequency is 4.77 eV for the majority spin and 1.88 eV for the minority spin, which add in squares. In these sums the two spins have 0.19 and 0.37 states per eV and atom, with root-mean-square velocities of 8.05 and 2.29 × 10⁵ m/s. With one relaxation time, the current's spin polarisation is 73%, in favour of the majority spin."]}, "run_times": {"this_property": ["r²SCAN single point with band energies, 3 runs (8 atoms, 972 k-points, spin-polarised): from 18 s (bands at 72 k-points) to 34 s (bands at 152 k-points) on 16 vCPUs (AMD EPYC), summing to 83 s.", "BoltzTraP2, band interpolation and Boltzmann transport, 2 runs (8 atoms, 12 bands): 28 s (72 irreducible k-points) and 31 s (152 irreducible k-points) on 4 vCPUs (AMD EPYC).", "Together these used 26 vCPU-minutes."]}}